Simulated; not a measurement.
{"title": "Selective deposition: the packing of a layer of SiMe₂(nOct)(NMe₂) [(dimethylamino)dimethyl(octyl)silane] on amorphous SiO₂ with 4.1 OH per nm²", "series": [{"series": "Selective deposition: a layer of SiMe₂(nOct)(NMe₂) [(dimethylamino)dimethyl(octyl)silane] on each surface", "what_changes": "the surface"}, {"series": "Selective deposition: a layer of each inhibitor on amorphous SiO₂ with 4.1 OH per nm²", "what_changes": "the inhibitor"}], "layer": "a layer of SiC₁₀H₂₃ from SiMe₂(nOct)(NMe₂), held by Si–O bonds, in place of some of the face's H", "equation": "SiMe₂(nOct)(NMe₂) + H* → SiC₁₀H₂₃* + C₂H₇N", "notation": "A star marks what is bound to the surface.", "method": {"slab": "The slab was cut from a glass that the learned potential PET-MAD-S 1.6 quenched from the melt, and that r²SCAN+rVV10 relaxed to zero stress. Its lower part is held, and the cut bonds there are capped with H or OH. That potential chose which silanols to condense, and annealed the top, and r²SCAN+rVV10 then chose among several forms. For this record DFT relaxed all but the 34 held atoms of the slab's 101 (Si₂₉H₁₂O₆₀), in a periodic cell of 12.05 by 12.04 Å at 91° (1.45 nm²) that is 35 Å high.", "dft": "Plane-wave PAW DFT, with a cutoff of 540 eV (around which the plane waves fade out), the Γ point alone, Gaussian smearing of 0.01 eV and a dipole correction. Each gas is one molecule in a box, at the same cutoff. Structures were converged on r²SCAN+rVV10's own forces, nearly always to 0.04 eV/Å, and to 0.1 unless a doubt says otherwise, by our optimiser, in which a learned potential only chooses the next point. Each energy is then a single point with a search for lower electronic states, magnetic ones included. The values in HSE06-D3(BJ), optB88-vdW, rev-vdW-DF2 and ωB97M-V are such single points on r²SCAN+rVV10's structures, and not those methods' own minima or saddles.", "form": "Its form is the product of a first reaction on the clean face: exchange of its NMe₂ with the face's O–H. Our rule on r²SCAN+rVV10's rates picked it as the likeliest to last, of the forms that were calculated.", "search": "Molecules were added one at a time, from 405 starts in all, which the potential PET-MAD (PET-MAD-S 1.6, learned from r²SCAN without spin), with D3(BJ) added, relaxed and ranked. In that search each took the lowest site that was left, and the earlier ones kept theirs, though DFT may have preferred other sites at each coverage. The best were also annealed from 450 K with a second learned potential. At each listed coverage DFT took a few steps from the best few of each search, and relaxed the lowest. A lower packing may exist.", "lower_forms": "In r²SCAN+rVV10, the search for a precursor's reactions on this layer found the cell with 3 molecules 0.34 eV lower and the layer with a hole 0.62 eV lower. In r²SCAN+rVV10, the search for a molecule's loss from this layer found the cell with 4 molecules 0.27 eV lower. DFT relaxed each such form, in which molecules or protons have moved. The energies below are the lowest forms', but the structures, their other properties and the run times are the first search's."}, "known_errors": ["This method's transition states missed our check against measurements: r²SCAN+rVV10 put 18 of 19, mostly of small molecules on silicon and metals, lower against the gas than experiments do, and was off by 0.38 eV on average (76% of their mean size, or 3.7 decades in a rate at 250 °C), and rev-vdW-DF2 by 0.30 eV (59%). A second check judged r²SCAN+rVV10's mean errors by pass marks that we fixed beforehand. Its measurements are mostly of small molecules, and its desorptions mostly of weakly bound ones, near 200 K. The 55 free-energy barriers to desorption from metals were 22% off, mostly too high, which passes, but is no better than guessing one value for all (rev-vdW-DF2 was 30% off, mostly too low, and misses). Without Au and Ag r²SCAN+rVV10's error is 32%, which would miss. The 31 on bare oxides and graphite were 18% off, which passes (rev-vdW-DF2 was 29% off, and misses). The 20 prefactors of desorption were 1.5 decades off, mostly too high, which only just passes, but is no better than guessing one value for all. The 16 free-energy barriers to a first reaction on metals were 26% off, mostly too low, which misses (rev-vdW-DF2 was 26% off, mostly too low, and misses). The 14 free-energy barriers to a layer's decomposition on metals were 51% off, mostly too high, which misses, and is no better than guessing one value for all (rev-vdW-DF2 was 50% off, and misses). The worst was four times too high, in a perfect layer that left its fragments no free site, and 3 more layers gave no value. The 10 chances that a precursor reacts at a collision were 4.2 decades off, too high in 8, which misses, and is no better than guessing one value for all (rev-vdW-DF2 was 4.0 decades off, too high in 8, and misses). About half of those references are our estimates from the dose that saturates a face, whereas the calculation is for its best site. The 12 chances that H₂ or CH₄ reacts at a collision with a metal were 1.6 decades off, too high in 12, which passes (rev-vdW-DF2 was 1.0 decades off, too high in 10, and passes). The 43 full layers' densities were 27% off, which misses. On metals the outcome was right for 42 of 43 molecules that react on heating, and 18 of 27 that leave whole, which misses. Another 5 of its slowest cases hadn't ended. No rate was checked for a precursor of Mo, Ru or Hf, on a native oxide, or for any precursor on a layer.", "Of 30 random early layers that were searched again, twice as hard and from another seed, 28 (nine on conductors) were compared in r²SCAN+rVV10, as the other two had since been given another form. The full layer's count changed in 10 (36%), by one molecule in seven and by two in three, so its density is rough. At the same coverage the mean energy of adding moved by 0.05 eV on average (4% of its mean size), either way. The first molecule's moved by over 0.1 eV in five, and by 0.69 eV (32%) at most.", "This is one patch of 1.5 nm² of one glass, whose sites differ from each other and from other patches'. It has strained small rings, and hollows about 5 Å deep.", "Every molecule takes one form, that of the first on the clean face, and counts only if it lies about as close to the face as that. Later reactions, such as further bonds to the face or cross-links, are left out, as are the barriers to adding each molecule. The cell holds a whole number of molecules, so the density comes in steps of 0.69 per nm². A real layer has disorder and gaps that so small a cell can't show.", "Energies are electronic ones, extrapolated to no smearing, with no zero-point, thermal or entropy terms and no spin–orbit coupling. They hold for this slab and coverage, and the slab's size wasn't varied for this case.", "These are calculated steps on ideal slabs, and no forecast of whether or where a film grows, even where the methods agree. A rule that we built on such steps called 22 of 50 published cases of selective deposition rightly (44%), where always saying “no selectivity” gets 25.", "The SiO₂ slab isn't in its lowest form. The values here count from the slab as it was prepared, unless they say otherwise."], "coverages": {"about": "An energy of adding is the equation's, for each molecule that was added since the row before, and is negative where that is favourable. Heights are those of each molecule's top atom above the clean face's four highest heavy atoms. The hidden share and the widest opening (a circle's diameter) are of the molecules' van der Waals spheres, seen from straight above. The spacing is the mean distance to the nearest molecule's foot. Charges are Bader's, for each molecule's largest fragment. All but the energies are r²SCAN+rVV10's.", "in_order": [{"molecules": 0, "per_nm2": 0.0, "protons_on_the_face": {"O–H": 6}, "dipole_e_Å": -0.49, "levels_from_the_vacuum_eV": {"highest_filled": -8.16, "lowest_empty": -1.93}}, {"molecules": 1, "per_nm2": 0.7, "energy_of_adding_eV": {"r²SCAN+rVV10": -1.47, "rev-vdW-DF2": -1.38, "optB88-vdW": -1.76, "HSE06-D3(BJ)": -1.64, "ωB97M-V": -1.55}, "bonds_to_the_face": {"Si–O": {"for_each_molecule": 1.0, "mean_Å": 1.67}}, "heights_Å": [3.7], "spacing_Å": 12.0, "hidden_share": 0.48, "widest_opening_Å": 6.3, "charge_e": 0.9, "protons_on_the_face": {"O–H": 5}, "dipole_e_Å": -0.39, "levels_from_the_vacuum_eV": {"highest_filled": -6.92, "lowest_empty": -1.79}}, {"molecules": 2, "per_nm2": 1.4, "bonds_to_the_face": {"Si–O": {"for_each_molecule": 1.0, "mean_Å": 1.68}}, "heights_Å": [4.3, 4.7], "spacing_Å": 5.3, "hidden_share": 0.84, "widest_opening_Å": 2.8, "charge_e": 0.88, "protons_on_the_face": {"O–H": 4}, "dipole_e_Å": -0.23, "levels_from_the_vacuum_eV": {"highest_filled": -6.67, "lowest_empty": -1.57}}, {"molecules": 3, "per_nm2": 2.1, "energy_of_adding": "In r²SCAN+rVV10 it's -1.03 eV between the first search's packings, and -1.38 between the lowest forms found. What lowered one of the two cells may lower the other too, so it probably lies between those.", "bonds_to_the_face": {"Si–O": {"for_each_molecule": 1.0, "mean_Å": 1.67}}, "heights_Å": [5.6, 6.6, 9.0], "spacing_Å": 4.5, "hidden_share": 0.95, "widest_opening_Å": 1.6, "charge_e": 0.88, "protons_on_the_face": {"O–H": 3}, "dipole_e_Å": -0.06, "levels_from_the_vacuum_eV": {"highest_filled": -6.56, "lowest_empty": -1.35}}, {"molecules": 4, "per_nm2": 2.8, "is": "the full layer", "bonds_to_the_face": {"Si–O": {"for_each_molecule": 1.0, "mean_Å": 1.67}}, "heights_Å": [8.1, 9.4, 9.5, 13.1], "spacing_Å": 5.0, "hidden_share": 0.99, "widest_opening_Å": 0.6, "charge_e": 0.87, "protons_on_the_face": {"O–H": 2}, "dipole_e_Å": 0.16, "levels_from_the_vacuum_eV": {"highest_filled": -6.48, "lowest_empty": -1.1}}, {"molecules": 5, "per_nm2": 3.4, "is": "one more than the full layer", "energy_of_adding": "In r²SCAN+rVV10 it's -0.58 eV between the first search's packings, and -0.30 between the lowest forms found. What lowered one of the two cells may lower the other too, so it probably lies between those.", "bonds_to_the_face": {"Si–O": {"for_each_molecule": 1.0, "mean_Å": 1.67}}, "heights_Å": [9.0, 10.1, 10.4, 10.6, 11.9], "spacing_Å": 4.4, "hidden_share": 0.97, "widest_opening_Å": 1.4, "charge_e": 0.86, "protons_on_the_face": {"O–H": 1}, "dipole_e_Å": 0.25, "levels_from_the_vacuum_eV": {"highest_filled": -6.41, "lowest_empty": -1.0}}]}, "full_layer": {"criterion": "By our own criterion the layer is full once further molecules would each gain over 0.6 eV less than the first, on average. That includes 0.1 eV, as its first molecule lies deeper than in the separate calculation on the clean face. The rest is the least limit that we use.", "molecules": 4, "per_nm2": 2.8, "count_by_each_method_among_the_listed_coverages": {"r²SCAN+rVV10": 4, "rev-vdW-DF2": 4, "optB88-vdW": 4, "HSE06-D3(BJ)": 4, "ωB97M-V": 4}}, "values": [{"quantity": "the energy of adding the first molecule", "eV": {"r²SCAN+rVV10": -1.47, "rev-vdW-DF2": -1.38, "optB88-vdW": -1.76, "HSE06-D3(BJ)": -1.64, "ωB97M-V": -1.55}, "agreement": "The slab's 5 methods with dispersion agree on the sign, and span 0.38 eV, or 26% of r²SCAN+rVV10's value."}, {"quantity": "the mean energy of adding a molecule, up to the full layer", "eV": {"r²SCAN+rVV10": -1.29, "rev-vdW-DF2": -1.21, "optB88-vdW": -1.6, "HSE06-D3(BJ)": -1.39, "ωB97M-V": -1.42}, "agreement": "The slab's 5 methods with dispersion agree on the sign, and span 0.39 eV, or 30% of r²SCAN+rVV10's value."}], "structure": {"about": "The full layer as r²SCAN+rVV10 relaxed it, in Å, without the hydrogens on carbon. The vacuum lies along +z.", "cell_in_the_plane": [[12.05, 0.0], [-0.18, 12.04]], "molecules": ["Si 11.37 -0.24 17.18; C 10.42 -1.83 16.98; C 10.67 0.74 18.59; C 19.74 -1.38 23.37; C 19.15 -1.45 21.97; C 17.62 -1.49 21.97; C 17.05 -1.46 20.56; C 15.53 -1.45 20.47; C 15.06 -1.22 19.03; C 13.56 -1.01 18.87; C 13.19 -0.55 17.45", "Si 6.58 2.03 17.69; C 6.90 0.19 17.79; C 4.75 2.40 17.70; C 6.74 3.08 28.05; C 7.53 3.25 26.76; C 6.71 2.94 25.52; C 7.49 3.11 24.22; C 6.66 2.82 22.98; C 7.44 3.00 21.68; C 6.64 2.62 20.44; C 7.42 2.84 19.14", "Si 12.11 4.81 17.19; C 13.18 3.33 16.85; C 10.61 4.42 18.22; C 18.86 6.90 24.83; C 18.53 6.86 23.34; C 17.05 6.62 23.06; C 16.72 6.64 21.58; C 15.27 6.26 21.27; C 14.89 6.49 19.81; C 13.60 5.80 19.40; C 13.14 6.16 17.98", "Si 5.97 6.90 16.51; C 4.85 5.59 15.81; C 4.99 8.40 16.96; C 11.42 8.92 24.31; C 12.25 8.36 23.16; C 11.61 8.56 21.79; C 10.32 7.78 21.57; C 9.74 7.99 20.18; C 8.52 7.14 19.87; C 7.95 7.40 18.48; C 6.89 6.38 18.05"], "atoms_of_the_face_that_they_are_bonded_to": "O 11.22 0.68 15.80; O 7.12 7.25 15.35; O 7.21 2.63 16.24; O 11.54 5.32 15.72"}, "run_times": ["search for a layer's packing with the learned potential PET-MAD and D3(BJ), 5 runs (135 to 271 atoms): 548 to 1,984 s each on 32 vCPUs (AMD EPYC).", "r²SCAN+rVV10 relaxation, with the learned potential PET-MAD choosing the steps, 3 runs (101 to 200 atoms): 28 to 343 s each on 16 vCPUs (AMD EPYC, Intel Xeon).", "r²SCAN+rVV10 single point, with a search for lower electronic states, 8 runs (101 to 266 atoms): 68 to 301 s each on 16 vCPUs (AMD EPYC, Intel Xeon).", "anneals by molecular dynamics, and relaxations with a learned potential, and not DFT, 5 runs (134 to 266 atoms): 125 to 171 s each on one shared H100.", "r²SCAN+rVV10 start of a relaxation, with the learned potential PET-MAD choosing the steps, 25 runs (134 to 266 atoms): 46 to 325 s each on 16 vCPUs (AMD EPYC, Intel Xeon).", "r²SCAN+rVV10 relaxation of a molecule in the DFT code, with the learned potential PET-MAD choosing the steps (43 atoms): 46 s on 16 vCPUs (AMD EPYC).", "r²SCAN+rVV10 single point of a molecule in the DFT code, with a search for lower electronic states (43 atoms): 107 s on 16 vCPUs (AMD EPYC).", "r²SCAN+rVV10 relaxation of a molecule in the DFT code, with the learned potential PET-MAD choosing the steps (10 atoms): 26 s on 8 vCPUs (Intel Xeon).", "r²SCAN+rVV10 single point of a molecule in the DFT code, with a search for lower electronic states (10 atoms): 58 s on 8 vCPUs (Intel Xeon).", "search for a layer's weakest molecule with the learned potential PET-MAD and D3(BJ) (237 atoms): 271 s on 16 vCPUs (AMD EPYC).", "rev-vdW-DF2 single point, with a search for lower electronic states, 7 runs (101 to 266 atoms): 41 to 239 s each on 16 vCPUs (AMD EPYC, Intel Xeon).", "optB88-vdW single point, with a search for lower electronic states, 7 runs (101 to 266 atoms): 63 to 161 s each on 16 vCPUs (AMD EPYC, Intel Xeon).", "HSE06-D3(BJ) single point, with a search for lower electronic states (101 atoms): 17 s on one H200.", "ωB97M-V single point, with a search for lower electronic states (101 atoms): 26 s on one H200.", "HSE06-D3(BJ) single point, with a search for lower electronic states, 6 runs (134 to 266 atoms): 473 to 1,371 s each on 16 vCPUs (Intel Xeon).", "ωB97M-V single point, with a search for lower electronic states, 6 runs (134 to 266 atoms): 1,267 to 2,205 s each on 16 vCPUs (AMD EPYC, Intel Xeon).", "rev-vdW-DF2 single point of a molecule in the DFT code, with a search for lower electronic states (43 atoms): 39 s on 16 vCPUs (AMD EPYC).", "optB88-vdW single point of a molecule in the DFT code, with a search for lower electronic states (43 atoms): 33 s on 16 vCPUs (AMD EPYC).", "HSE06-D3(BJ) single point of a molecule in the DFT code, with a search for lower electronic states (43 atoms): 166 s on 16 vCPUs (AMD EPYC).", "ωB97M-V single point of a molecule in the DFT code, with a search for lower electronic states (43 atoms): 248 s on 16 vCPUs (AMD EPYC).", "rev-vdW-DF2 single point of a molecule in the DFT code, with a search for lower electronic states (10 atoms): 30 s on 8 vCPUs (AMD EPYC).", "optB88-vdW single point of a molecule in the DFT code, with a search for lower electronic states (10 atoms): 32 s on 8 vCPUs (AMD EPYC).", "HSE06-D3(BJ) single point of a molecule in the DFT code, with a search for lower electronic states (10 atoms): 35 s on 8 vCPUs (AMD EPYC).", "ωB97M-V single point of a molecule in the DFT code, with a search for lower electronic states (10 atoms): 92 s on 8 vCPUs (AMD EPYC)."]}